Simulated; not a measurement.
{"formula": "IrSe2", "space_group": "Pnma", "property": "relaxed structure and ground state", "method": {"name": "r²SCAN", "program": "ABINIT 10.8.3", "in_general": "The crystal is relaxed with density functional theory in ABINIT, a plane-wave PAW code, using r²SCAN, a meta-GGA functional, with spin. DFT starts from a learned potential's guess (PET-MAD or PET-OMat) where that lies near the starting structure, and from the starting structure too where the guess goes far. A few collinear magnetic orders are tried wherever a moment survives, and the relaxation keeps the starting symmetry unless such an order lowers it. All this is at 0 K, for perfectly ordered crystals, without zero-point energy, spin–orbit coupling, a Hubbard U or long-range dispersion forces. ABINIT's PAW files are the JTH set, which was made with PBE."}, "values": {"volume_Å3_per_atom": 19.85, "density_g_per_cm3": 9.76, "formation_energy_eV_per_atom": -0.41, "band_gap_eV": 0.23, "least_direct_gap_eV": 0.63, "magnetic_order": "none"}, "structure": {"cell": {"a": 21.156, "b": 3.764, "c": 5.983}, "sites": [["Ir", "4c", 0.0764, 0.25, 0.0692], ["Ir", "4c", 0.3048, 0.25, 0.0568], ["Se", "4c", 0.1223, 0.25, 0.4501], ["Se", "4c", 0.2618, 0.25, 0.6812], ["Se", "4c", 0.3613, 0.25, 0.4263], ["Se", "4c", 0.491, 0.25, 0.7237]], "relaxed_in": "r²SCAN", "starting_structure": "a measured one from the Crystallography Open Database", "before_relaxation": {"space_group": "Pnma", "cell": {"a": 20.94, "b": 3.74, "c": 5.93}, "sites": [["Ir", "4c", 0.076, 0.25, 0.073], ["Ir", "4c", 0.304, 0.25, 0.058], ["Se", "4c", 0.121, 0.25, 0.455], ["Se", "4c", 0.263, 0.25, 0.676], ["Se", "4c", 0.363, 0.25, 0.426], ["Se", "4c", 0.493, 0.25, 0.73]]}}, "measured": ["Measured at an unlisted temperature: a = 20.940 Å, b = 3.740 Å and c = 5.930 Å (Wyckoff, Crystal Structures, volume 1, 1963; COD 9009096). The relaxed volume is 2.6% larger. In the measured cell, the relaxed fractional coordinates put every atom within 0.06 Å of its measured place."], "notes_on_the_results": {"notes": ["Relaxed IrSe₂: space group Pnma, 24 atoms in the primitive cell, 19.85 Å³ per atom, 9.76 g/cm³", "Neighbours: Ir1 has 6 Se at 2.45 to 2.54 Å [IrSe₆ octahedron, angles 81 to 100°]. Ir2 has 6 Se at 2.42 to 2.52 Å [IrSe₆ octahedron, angles 82 to 99°]. Se1 has 3 Ir (1 at 2.48 and 2 at 2.52 Å). Se2 has 3 Ir (1 at 2.42 and 2 at 2.47 Å) and 1 Se at 2.60 Å. Se3 has 3 Ir (2 at 2.45 and 1 at 2.51 Å) and 1 Se at 2.60 Å. Se4 has 3 Ir (1 at 2.52 and 2 at 2.54 Å). The shortest Ir–Ir distance is 3.76 Å.", "Formation energy: −0.410 eV per atom, from fcc Ir (space group Fm-3m) and trigonal Se (space group P3_121).", "Magnetism: no moments survive from a start with parallel spins.", "Band gap (r²SCAN): 0.23 eV, indirect, from a point near k = (0, 0.15, 0.05) to the zone-boundary point k = (0, 0.5, 0.5). The least direct gap is 0.63 eV, at a point near k = (0, 0, 0.14). Here k is in the reciprocal axes of the conventional cell."]}, "run_times": {"this_calculation": ["ABINIT, r²SCAN single point, 3 runs (24 atoms): from 9.4 min (15 k-points, spin-polarised, light settings) to 25 min (96 k-points) on 16 vCPUs (AMD EPYC), summing to 48 min.", "The learned potential PET-OMat, finite-difference Hessian to precondition DFT's relaxation (24 atoms): 9 s on 4 vCPUs (Intel Xeon).", "ABINIT, r²SCAN relaxation (24 atoms, 24 k-points, 3 steps): 21 min on 16 vCPUs (AMD EPYC).", "ABINIT, r²SCAN single point with band energies (24 atoms, 48 k-points, bands at 117 k-points): 29 min on 16 vCPUs (AMD EPYC).", "Together these used 26 vCPU-hours."]}}